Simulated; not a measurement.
{"step": "Ni(cyclo[CCHCHCHCH])(CH2CHCH2)* → Ni(CH2CHCH2)* + cyclo[CCHCHCHCH]*", "face": "NiSi(010)", "about": "Part of a network of reactions for the thermal atomic layer deposition of NiSi on itself. The slab was cut from the crystal at rev-vdW-DF2's lattice (a = 5.156, b = 3.364, c = 5.600 Å), and is 6.7 Å thick, with its lowest 40% of atoms held and Ni and Si outermost. In rev-vdW-DF2 its surface energy is 16% above that of the lowest face that was tried, (111), at chemical potentials midway between those of the film's equilibria with its two neighbouring solids. In rev-vdW-DF2's tests of this slab with Cl, CO and an adatom, a finer k-mesh than the energies' moved an energy of adsorption by up to 0.01 eV (0.9%), a wider cell (where the site was the same) by 0.05 eV (3.9%), and more held layers by 0.03 eV (2.3%), where the percentages are of those energies' mean size. Large adsorbates in the wide cell also shift the top atoms sideways, by up to 0.5 Å, which those tests don't cover. ", "method": "Plane-wave PAW DFT in our DFT code. rev-vdW-DF2 made the structures and vibrations, from starts that learned potentials proposed, and r²SCAN+rVV10, optB88-vdW and RPBE are single points on those structures. optB88-vdW is close kin to rev-vdW-DF2, so their agreement shows little, and RPBE has no dispersion, so it binds large fragments too weakly. A star marks what is adsorbed. Each fragment is alone in its cell on a clean face, where a film that grows is crowded and rough. Energies are electronic, with no zero-point energy unless they say so. The slab is Ni40Si40, with its lowest 32 atoms held, in a cell of 1.16 nm² by 25 Å, with a dipole correction. Its k-mesh is 2×2 shifted for structures and 3×3 shifted for energies, which are extrapolated from a Gaussian smearing of 0.2 eV. Each energy had a search for lower electronic states. rev-vdW-DF2's also tested for a magnet, and the other methods have spin only where it found one. Wavenumbers are with the slab held still, so by the reduced mass the stretch of a bond to one of its atoms is too low, by up to about half where that atom is much the lighter. Reactants and products are each at their lowest found, and apart, from runs that aren't among those timed here. Atoms count as bonded within 1.22 times the sum of their covalent radii plus 0.1 Å, and hollows of different stacking aren't told apart.", "search": "The learned potential PET-MAD began 32 scans, and refined the lowest, which it also tried at 24 other places. Another learned potential climbed from 32 copies of the lowest tops. A second search began from a low pose of Ni(cyclo[CCHCHCHCH])(CH2CHCH2)* that DFT had relaxed. DFT tried 2 of the lowest paths, and a lower one may exist. Moves between sites and conformers are taken to be faster than the step. One calculator jumped between all these structures, which is the likely cause of any warning on its trajectory's energy.", "known_errors": ["Against 15 barriers of small molecules on Ru, Rh, Ir and NiAl, derived from measurements (three are those of functionals that match molecular beams, one of them RPBE), the mean absolute error was 0.41 eV (46% of the mean size) in rev-vdW-DF2, 0.50 (55%) in r²SCAN+rVV10, 0.35 (39%) in optB88-vdW and 0.16 (18%) in RPBE. On average rev-vdW-DF2 put the 7 from the gas 0.56 eV (77%) too low, the 5 splittings on the surface 0.29 eV (31%) too low and the 3 recombinations 0.28 eV (22%) too high. In rev-vdW-DF2, 29 differences between them of over 0.2 eV (0.87 on average) were 58% off, and 86% had the right sign. So rev-vdW-DF2 missed our pass mark (0.2 eV and 25%, with differences under 50% off and 85% right in sign). RPBE met it. Trends between faces are barely tested. No measured case had a halogen, a precursor or a large ligand, or was on Mo or a silicide.", "In all 26 whole reactions that were checked against tabulated enthalpies (of metal halides, carbonyls and RuO₄), all four methods put the way from the gaseous precursor to the film too far uphill, by a mean 1.6 to 1.9 eV a molecule (47% to 57% of the mean size). Their spread doesn't show this error, and how it's shared among the steps is unknown.", "A random 162 steps were searched again on PET-MAD alone, about three times as hard and from another seed. In rev-vdW-DF2 its top was over 0.1 eV lower (about 14% of a typical barrier) in 24, and that much higher in 11. Only 10 of the lower ones were converged saddles that lead to the products, and those were at most 0.5 eV lower.", "As a test of the program alone, VASP made r²SCAN+rVV10 single points on the same structures for 1099 steps of smaller fragments without spin. Its barriers differed from our DFT code's by a mean 0.004 eV (0.6% of their mean size), and by at most 0.03."], "outcome": "The top is a saddle that was converged on DFT's forces, with a negative curvature along its mode. DFT relaxations from its two sides gave the structures before and after it. Those could stop at 0.05 eV/Å, so either may be a shelf and no true minimum.", "top_above_the_reactants_eV": {"rev-vdW-DF2": 0.36, "r²SCAN+rVV10": 0.38, "optB88-vdW": 0.32, "RPBE": 0.38, "range": "0.06 eV, 17% of their mean size (0.06 eV without RPBE)"}, "reaction_energy_eV": {"rev-vdW-DF2": -0.8, "r²SCAN+rVV10": -0.87, "optB88-vdW": -0.8, "RPBE": -0.98, "range": "0.18 eV, 21% of their mean size (0.07 eV without RPBE)", "signs": "agree"}, "rates": {"about": "By transition-state theory, at kT/h over the highest in free energy of the top and the two sides, with no tunnelling, diffusion or count of equivalent paths. Where two fragments meet, a constant is per site, and is to be multiplied by both coverages. The adsorbate's atoms vibrate harmonically on a rigid slab, with imaginary modes and those under 50 cm⁻¹ raised to that, which understates the entropy of what is loosely bound.", "°C": [200, 300, 400], "forward": {"rev-vdW-DF2_zero_point_change_to_the_top_eV": -0.01, "rev-vdW-DF2_prefactor_over_the_top_at_300_°C_per_s": "7.9e+12", "log10_rate_constant_per_s": {"rev-vdW-DF2": [9.1, 9.8, 10.2], "r²SCAN+rVV10": [8.8, 9.6, 10.1], "optB88-vdW": [9.5, 10.1, 10.5], "RPBE": [8.9, 9.6, 10.1], "range": [0.7, 0.5, 0.4], "range_without_RPBE": [0.7, 0.5, 0.4]}}, "backward": {"rev-vdW-DF2_zero_point_change_to_the_top_eV": -0.02, "rev-vdW-DF2_prefactor_over_the_top_at_300_°C_per_s": "2.7e+12", "log10_rate_constant_per_s": {"rev-vdW-DF2": [0.2, 2.4, 3.9], "r²SCAN+rVV10": [-0.8, 1.5, 3.1], "optB88-vdW": [0.7, 2.7, 4.2], "RPBE": [-1.9, 0.6, 2.4], "range": [2.6, 2.1, 1.8], "range_without_RPBE": [1.5, 1.2, 1.1]}}}, "in_rev-vdW-DF2": {"apart": {"Ni(cyclo[CCHCHCHCH])(CH2CHCH2)*": "Ni to 1 Ni and 2 Si; C to 1 Si (×3); C to 1 Ni (×2)", "Ni(CH2CHCH2)*": "Ni to 3 Ni and 3 Si; C to 1 Si", "cyclo[CCHCHCHCH]*": "C to 2 Si; C to 1 Si; C to 1 Ni"}, "along_the_path": {"before": {"eV_against_the_top_on_the_structures_mesh": -0.36, "parting_Ni1–C10_Å": 1.98, "bonded": "Ni to 1 Ni and 2 Si; C to 1 Si (×3); C to 1 Ni (×2)"}, "top": {"eV_against_the_top_on_the_structures_mesh": 0.0, "parting_Ni1–C10_Å": 2.73, "bonded": "Ni to 2 Ni and 2 Si; C to 1 Si (×3); C to 1 Ni (×2)"}, "after": {"eV_against_the_top_on_the_structures_mesh": -0.52, "parting_Ni1–C10_Å": 3.58, "bonded": "Ni to 3 Ni and 4 Si; C to 1 Si (×3); C to 1 Ni (×2)"}}, "at_the_top": {"bonds_to_the_slab_Å": {"Ni1–Si(s)": [2.2, 2.37], "Ni1–Ni(s)": [2.46, 2.75], "C7–Si(s)": [1.94], "C10–Si(s)": [1.88], "C13–Si(s)": [2.1], "C15–Ni(s)": [2.25], "C17–Ni(s)": [2.24]}, "own_bonds_Å": {"Ni1–C2": 2.0, "Ni1–C5": 2.05, "C2–C5": 1.4, "C5–C7": 1.49, "C10–C11": 1.4, "C11–C13": 1.44, "C13–C15": 1.48, "C10–C17": 1.47, "C15–C17": 1.4}, "bader_charge_e": -1.86, "bader_charges_e": {"Ni1": -0.0, "C2": -0.13, "C5": -0.09, "C7": -0.6, "C10": -0.71, "C11": -0.07, "C13": -0.4, "C15": -0.12, "C17": -0.1}, "work_function_eV": {"clean": 5.01, "with_it": 4.22}, "d_band_centre_of_the_bonded_atoms_when_clean_eV": -1.94, "largest_move_of_a_slab_atom_Å": 0.22, "wavenumbers_cm-1": "86i 85 117 134 144 159 192 210 229 253 295 318 341 384 418 539 540 593 693 713 716 791 806 824 827 849 872 886 915 949 989 1001 1039 1077 1080 1157 1180 1228 1273 1286 1357 1367 1390 1391 1485 2903 2966 3003 3013 3036 3075 3100 3110 3126", "structure_Å": "Ni1 0.00 0.00 1.20; C2 0.47 0.59 3.06; H3 0.03 -0.18 3.69; H4 1.55 0.75 3.18; C5 -0.33 1.57 2.48; H6 -1.42 1.51 2.62; C7 0.17 2.86 1.90; H8 -0.27 3.72 2.43; H9 1.27 2.94 1.96; C10 0.47 -2.65 1.63; C11 0.21 -3.99 1.93; H12 -0.76 -4.49 1.79; C13 1.45 -4.70 2.08; H14 1.56 -5.70 2.52; C15 2.50 -3.67 2.17; H16 3.50 -3.83 2.59; C17 1.90 -2.44 1.87; H18 2.37 -1.46 2.01; Ni(s) 0.29 -0.56 -1.48; Si(s) 1.75 0.48 -0.04; Si(s) -0.55 -2.06 0.16; Ni(s) -2.05 -0.35 -0.11; Si(s) -0.42 3.01 0.06; Si(s) 1.69 -4.83 0.00; Ni(s) 3.15 -3.03 0.10"}}, "doubts": ["Some of these results are doubtful; see the notes after them."], "notes_on_the_results": {"doubts": ["Ni(cyclo[CCHCHCHCH])(CH2CHCH2)* has a ring that lies on the slab, and holds its Ni by only one carbon, so it's well on the way to splitting."]}, "run_times": ["a search for a fragment's poses with the learned potential PET-MAD (98 atoms): 1,423 s on 16 vCPUs (Intel Xeon).", "a search for a step's saddles with the learned potential PET-MAD, 2 runs (98 atoms): 1,267 to 1,386 s each on 16 vCPUs (AMD EPYC).", "rev-vdW-DF2 search for a saddle and its ends in our DFT code, with the learned potential PET-MAD choosing the steps, 2 runs (98 atoms): 442 to 819 s each on 16 vCPUs (AMD EPYC, Intel Xeon).", "rev-vdW-DF2 relaxation of a slab in our DFT code (80 atoms): 40 s on 16 vCPUs (Intel Xeon).", "rev-vdW-DF2 single point on a slab in our DFT code, with a search for lower electronic states, 3 runs (80 to 98 atoms): 38 to 1,010 s each on 16 vCPUs (Intel Xeon).", "r²SCAN+rVV10 single point on a slab in our DFT code, with a search for lower electronic states, 2 runs (80 to 98 atoms): 158 to 477 s each on 16 vCPUs (AMD EPYC, Intel Xeon).", "optB88-vdW single point on a slab in our DFT code, with a search for lower electronic states, 2 runs (80 to 98 atoms): 35 to 189 s each on 16 vCPUs (AMD EPYC, Intel Xeon).", "RPBE single point on a slab in our DFT code, with a search for lower electronic states, 2 runs (80 to 98 atoms): 28 to 537 s each on 16 vCPUs (AMD EPYC, Intel Xeon).", "searches for saddles and their ends with a learned potential, and not DFT (98 atoms): 49 s on one shared H100.", "rev-vdW-DF2 force constants of an adsorbate by finite differences in our DFT code, 3 runs (98 atoms): 824 to 1,185 s each on 16 vCPUs (Intel Xeon)."]}